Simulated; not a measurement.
{"formula": "SrFeOsO6", "space_group": "P312", "property": "magnetic ground state among collinear orders", "method": {"name": "r²SCAN+U (U = 2.5 eV on Fe)", "program": "dft", "known_error": "On oxides and halides with a U in our tests, it told rightly whether a magnet has a net moment or is an antiferromagnet in 158 of 184, missed measured ordered moments by 0.3 μB on average, and gave an order to 10 of 11 that really have none. Its competing phases and elements may have used any of our builds. Put on one zero, their energies agreed within 0.13 meV per atom in nine of ten, but about one magnetic run in fifty ended in another state."}, "notes": ["The moments are spins alone, and a site's is that within a sphere whose radius is about 0.4 of its atom's shortest bond. That holds only a third to three quarters of a 4d or 5d ion's spin.", "The values with spin–orbit coupling rest on a further run, with no atom moved and the spins started along c. All the others leave it out.", "The magnetic orders were compared without spin–orbit coupling, which is strong on Os, and can change which is lowest."], "caution": "Some of these results are doubtful; see the notes after them.", "structure": {"cell": {"a": 5.206, "c": 5.274}, "sites": [["Sr", "1a", 0, 0, 0], ["Fe", "1d", "1/3", "2/3", 0.5], ["Os", "1f", "2/3", "1/3", 0.5], ["O", "6l", 0.3902, 0.0176, 0.7012]], "relaxed_in": "r²SCAN+U (U = 2.5 eV on Fe)", "starting_structure": "a calculated one from the Alexandria database"}, "values": {"magnetic_order": "ferrimagnetic", "kind_of_order_is_decided_in_this_method": false, "net_moment_μB_per_formula_unit": 4.0, "magnetisation_T": 0.38, "site_moments_μB": {"Fe": 3.93, "Os": -0.42, "O": 0.07}, "spin_polarisation_at_fermi_level_percent": -100, "whole_band_gap_of_the_insulating_spin_eV": 1.19, "with_spin_orbit": {"sizes_of_spin_moments_μB": {"Fe": 3.93, "Os": 0.38}, "net_spin_moment_μB_per_formula_unit": 4.08}, "without_it_on_the_same_k_points": {"sizes_of_spin_moments_μB": {"Fe": 3.93, "Os": 0.42}, "net_spin_moment_μB_per_formula_unit": 4.0}, "list_of_orders": [{"order": "the ground state's order (spins opposed in all of the Fe–Os pairs at 3.00 Å and none of the Fe–Fe pairs at 5.30 Å)", "energy_meV_per_magnetic_atom": -29}, {"order": "spins opposed in all of the Fe–Os pairs at 3.00 Å and all of the Fe–Fe pairs at 5.30 Å", "energy_meV_per_magnetic_atom": -28}, {"order": "spins opposed in 2/3 of the Fe–Os pairs at 3.00 Å and all of the Fe–Fe pairs at 5.30 Å", "energy_meV_per_magnetic_atom": -11.3}, {"order": "parallel spins", "energy_meV_per_magnetic_atom": 0}]}, "ground_state": {"method": "r²SCAN+U", "program": "dft", "energy_above_hull_meV_per_atom": 41}, "notes_on_the_results": {"notes": ["By their coarse meshes of k-points, the list's energies can be several meV off.", "The polarisation is averaged over about 0.1 eV, and is negative since it favours the minority spin.", "The magnetic order is undecided, since the lowest states are too close to rank with confidence. One of them has opposed spins and no net moment, and the values are for another. Spins are opposed in all of the Fe–Os pairs at 3.01 Å.", "This is the lowest state found from 13 collinear starts. The list's distances and energies, per Fe or Os atom, are from rougher runs with fewer k-points, on the structure relaxed from parallel spins. With the two compared states relaxed and with the full k-points, this state lies 30 meV per Fe or Os atom below parallel spins. The list leaves out further states, from −9.1 up.", "Parallel spins weren't found with it split alike, so the difference between the two isn't a coupling of spins alone.", "The electrons with a U may settle in several states, and this is the lowest that a search found in this cell.", "It is a half-metal, with its gap in the majority spin.", "The crystal comes out as a metal with its U, which suits insulators: a U favours moments, and an order of charges or orbitals that would open a gap can be missed."]}}